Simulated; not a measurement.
{"formula": "TaVRuGa", "space_group": "F-43m", "property": "relaxed structure and formation energy", "method": {"name": "r²SCAN", "program": "dft", "known_error": "On magnetic metals in our tests, it missed measured formation enthalpies by 0.08 eV per atom and volumes by 2% on average. Its competing phases and elements may have used any of our builds. Put on one zero, their energies agreed within 0.13 meV per atom in nine of ten, but about one magnetic run in fifty ended in another state."}, "notes": ["A learned potential took the relaxation's first steps, and DFT finished it. No distortion of lower symmetry was looked for, except any that an order of spins or orbitals brings, so the crystal may be unstable against one.", "The values with spin–orbit coupling rest on a further run, with no atom moved and the spins started along c. All the others leave it out.", "The hull is built from a list of measured and predicted phases of these elements, in the same method. Most of those were relaxed by a learned potential and then loosely by DFT, which in a few left the potential's cell as it was.", "In our tests the cohesive energies of 22 transition metals missed by 0.4 eV per atom on average, and a compound carries its elements' errors in proportion.", "The states at the Fermi level are averaged over about 0.1 eV.", "Our list of phases has no other structure of this formula, so none was compared.", "r²SCAN can give a metal moments that are too large, or that the real one lacks, and can choose the wrong order."], "values": {"formation_energy_eV_per_atom": -0.461, "energy_above_hull_meV_per_atom": 11, "cohesive_energy_eV_per_atom": 5.9, "band_gap_eV": 0.0, "states_at_fermi_level_per_eV_per_atom": 0.11, "unenhanced_sommerfeld_coefficient_mJ_per_K2_per_mol_of_atoms": 0.25, "density_g_per_cm3": 11.21, "volume_Å3_per_atom": 14.92, "magnetic_order": "ferromagnetic", "kind_of_order_is_decided_in_this_method": true, "net_moment_μB_per_formula_unit": 2.95, "formation_energy_with_spin_orbit_eV_per_atom": -0.462, "band_gap_with_spin_orbit_eV": 0.0, "states_at_fermi_level_with_spin_orbit_per_eV_per_atom": 0.11, "dimensions_of_bonding": 3, "is_polar": false, "nearest_neighbours_Å": {"Ta–Ru": 2.69, "Ta–V": 2.69, "V–Ga": 2.69}, "neighbours": {"Ta": "4 V at 2.69 Å, 4 Ru at 2.69 Å and 6 Ga at 3.10 Å", "V": "4 Ga at 2.69 Å, 4 Ta at 2.69 Å and 6 Ru at 3.10 Å", "Ru": "4 Ta at 2.69 Å, 4 Ga at 2.69 Å and 6 V at 3.10 Å", "Ga": "4 V at 2.69 Å, 4 Ru at 2.69 Å and 6 Ta at 3.10 Å"}, "lowest_mixture_of_other_formulas": [{"formula": "Ru2TaGa", "space_group": "Fm-3m", "share_of_atoms": 0.467, "formation_energy_eV_per_atom": -0.656, "structure_is_from": "the Materials Project"}, {"formula": "V3Ga", "space_group": "Fm-3m", "share_of_atoms": 0.267, "formation_energy_eV_per_atom": -0.278, "structure_is_from": "our own calculations"}, {"formula": "Ta3Ga2", "space_group": "P4/mbm", "share_of_atoms": 0.167, "formation_energy_eV_per_atom": -0.364, "structure_is_from": "the Materials Project"}, {"formula": "Ta2V3Ru", "space_group": "R-3m", "share_of_atoms": 0.1, "formation_energy_eV_per_atom": -0.316, "structure_is_from": "Alexandria"}], "energy_above_that_mixture_meV_per_atom": 11}, "structure": {"cell": {"a": 6.203}, "sites": [["Ta", "4a", 0, 0, 0], ["V", "4c", 0.25, 0.25, 0.25], ["Ru", "4d", 0.75, 0.75, 0.75], ["Ga", "4b", 0.5, 0.5, 0.5]], "relaxed_in": "r²SCAN", "before_relaxation": {"source": "a calculated one from the Alexandria database", "space_group": "F-43m", "cell": {"a": 6.24}, "sites": [["Ta", "4a", 0, 0, 0], ["V", "4c", 0.25, 0.25, 0.25], ["Ru", "4d", 0.75, 0.75, 0.75], ["Ga", "4b", 0.5, 0.5, 0.5]]}}, "notes_on_the_results": {"notes": ["The formation energy is relative to bcc Ta, bcc V, hcp Ru and α-Ga.", "It has no gap, as the valence and conduction bands overlap, by at least 0.40 eV.", "With spin–orbit coupling it has no gap, as the valence and conduction bands, of both spins together, overlap by at least 0.42 eV. Without it there is none, as they overlap by at least 0.40 eV. The two overlaps come from different k-points, so a change in them needn't all be the coupling's."]}, "run_times": {"relaxation_and_ground_state": ["The learned potential PET-OMat, first guess at the structure, which DFT may not use (4 atoms): 8 s on 4 vCPUs (AMD EPYC).", "r²SCAN single point, 8 runs: from 8 s (4 atoms, 6×6×6 k-mesh, spin-polarised) to 59 s (16 atoms, 128 k-points, spin-polarised, light settings) on 4 vCPUs (Intel Xeon), summing to 3.8 min.", "r²SCAN relaxation (4 atoms, 9×9×9 k-mesh, spin-polarised, 4 steps): 14 s on 4 vCPUs (Intel Xeon).", "r²SCAN relaxation, 2 runs (spin-polarised): 14 s (8 atoms, 196 k-points, 5 steps) and 19 s (4 atoms, 15×15×15 k-mesh, 4 steps) on 16 vCPUs (Intel Xeon).", "r²SCAN single point with band energies, 5 runs (4 atoms, 15×15×15 k-mesh, spin-polarised): from 21 s (bands at 11 k-points) to 32 s (bands at 132 k-points) on 4 vCPUs (Intel Xeon), summing to 2.0 min.", "r²SCAN single point with band energies (4 atoms, 15×15×15 k-mesh, bands at 377 k-points, spin-polarised): 14 s on 16 vCPUs (Intel Xeon).", "r²SCAN single point with density of states (4 atoms, 13×13×13 k-mesh, spin-polarised): 21 s on 4 vCPUs (Intel Xeon).", "r²SCAN+SOC single point with density of states (4 atoms, 13×13×13 k-mesh): 61 s on 16 vCPUs (Intel Xeon).", "r²SCAN+SOC single point with band energies (4 atoms, 13×13×13 k-mesh, bands at 15 k-points): 1.8 min on 4 vCPUs (Intel Xeon).", "Together these used 62 vCPU-minutes."]}}